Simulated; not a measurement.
{"step": "CH3NCH2* → CH3NCH* + H*", "face": "TiSi(210)", "about": "Part of a network of reactions for the thermal atomic layer deposition of TiSi on itself. The slab was cut from the crystal at rev-vdW-DF2's lattice (a = 6.520, b = 3.632, c = 4.994 Å), and is 8.2 Å thick, with its lowest 56% of atoms held and Si outermost. In rev-vdW-DF2 it had the lowest surface energy of 38 endings of 9 low-index faces that aren't polar, each in its smallest cell, at chemical potentials midway between those of the film's equilibria with its two neighbouring solids. In rev-vdW-DF2's tests of this slab with Cl, CO and an adatom, a finer k-mesh than the energies' moved an energy of adsorption by up to 0.005 eV (0.3%), a wider cell (where the site was the same) by 0.006 eV (0.4%), and more held layers by 0.03 eV (1.6%), where the percentages are of those energies' mean size.", "method": "Plane-wave PAW DFT in our DFT code. rev-vdW-DF2 made the structures and vibrations, from starts that learned potentials proposed, and r²SCAN+rVV10, optB88-vdW and RPBE are single points on those structures. optB88-vdW is close kin to rev-vdW-DF2, so their agreement shows little, and RPBE has no dispersion, so it binds large fragments too weakly. A star marks what is adsorbed. Each fragment is alone in its cell on a clean face, where a film that grows is crowded and rough. Energies are electronic, with no zero-point energy unless they say so. The slab is Ti32Si32, with its lowest 36 atoms held, in a cell of 0.97 nm² by 25 Å, with a dipole correction. Its k-mesh is 2×2 shifted for structures and 3×3 shifted for energies, which are extrapolated from a Gaussian smearing of 0.2 eV. Each energy had a search for lower electronic states. rev-vdW-DF2's also tested for a magnet, and the other methods have spin only where it found one. Wavenumbers are with the slab held still, so by the reduced mass the stretch of a bond to one of its atoms is too low, by up to about half where that atom is much the lighter. Reactants and products are each at their lowest found, and apart, from runs that aren't among those timed here. Free molecules and solids were relaxed in rev-vdW-DF2 too, in cells and meshes of their own, and each method has one cutoff for them and the slab. Atoms count as bonded within 1.22 times the sum of their covalent radii plus 0.1 Å, and hollows of different stacking aren't told apart.", "search": "The learned potential PET-MAD began 18 scans and 40 guesses with the bonds half made, and refined the lowest, which it also tried at 24 other places. Another learned potential climbed from 32 copies of the lowest tops. DFT tried 3 of the lowest paths, and a lower one may exist. Moves between sites and conformers are taken to be faster than the step. One calculator jumped between all these structures, which is the likely cause of any warning on its trajectory's energy.", "known_errors": ["Against 15 barriers of small molecules on Ru, Rh, Ir and NiAl, derived from measurements (three are those of functionals that match molecular beams, one of them RPBE), the mean absolute error was 0.41 eV (46% of the mean size) in rev-vdW-DF2, 0.50 (55%) in r²SCAN+rVV10, 0.35 (39%) in optB88-vdW and 0.16 (18%) in RPBE. On average rev-vdW-DF2 put the 7 from the gas 0.56 eV (77%) too low, the 5 splittings on the surface 0.29 eV (31%) too low and the 3 recombinations 0.28 eV (22%) too high. In rev-vdW-DF2, 29 differences between them of over 0.2 eV (0.87 on average) were 58% off, and 86% had the right sign. So rev-vdW-DF2 missed our pass mark (0.2 eV and 25%, with differences under 50% off and 85% right in sign). RPBE met it. Trends between faces are barely tested. No measured case had a halogen, a precursor or a large ligand, or was on Mo or a silicide.", "A random 162 steps were searched again on PET-MAD alone, about three times as hard and from another seed. In rev-vdW-DF2 its top was over 0.1 eV lower (about 14% of a typical barrier) in 24, and that much higher in 11. Only 10 of the lower ones were converged saddles that lead to the products, and those were at most 0.5 eV lower.", "As a test of the program alone, VASP made r²SCAN+rVV10 single points on the same structures for 1099 steps of smaller fragments without spin. Its barriers differed from our DFT code's by a mean 0.004 eV (0.6% of their mean size), and by at most 0.03."], "outcome": "The top is a saddle that was converged on DFT's forces, with a negative curvature along its mode. DFT relaxations from its two sides gave the structures before and after it. Those could stop at 0.05 eV/Å, so either may be a shelf and no true minimum.", "top_above_the_reactants_eV": {"rev-vdW-DF2": 0.74, "r²SCAN+rVV10": 0.79, "optB88-vdW": 0.77, "RPBE": 0.79, "range": "0.05 eV, 6% of their mean size (0.05 eV without RPBE)"}, "top_above_the_free_molecule_eV": {"rev-vdW-DF2": -0.99, "r²SCAN+rVV10": -0.99, "optB88-vdW": -0.89, "RPBE": 0.14, "range": "1.13 eV, 150% of their mean size (0.10 eV without RPBE)", "signs": "differ, but only by RPBE's"}, "reaction_energy_eV": {"rev-vdW-DF2": 0.25, "r²SCAN+rVV10": 0.25, "optB88-vdW": 0.21, "RPBE": 0.33, "range": "0.12 eV, 46% of their mean size (0.04 eV without RPBE)", "signs": "agree"}, "rates": {"about": "By transition-state theory, at kT/h over the highest in free energy of the top and the two sides, with no tunnelling, diffusion or count of equivalent paths. Where two fragments meet, a constant is per site, and is to be multiplied by both coverages. The adsorbate's atoms vibrate harmonically on a rigid slab, with imaginary modes and those under 50 cm⁻¹ raised to that, which understates the entropy of what is loosely bound.", "°C": [200, 300, 400], "forward": {"rev-vdW-DF2_zero_point_change_to_the_top_eV": -0.14, "rev-vdW-DF2_prefactor_over_the_top_at_300_°C_per_s": "8.7e+12", "log10_rate_constant_per_s": {"rev-vdW-DF2": [6.5, 7.7, 8.5], "r²SCAN+rVV10": [5.9, 7.2, 8.1], "optB88-vdW": [6.1, 7.4, 8.2], "RPBE": [5.9, 7.2, 8.1], "range": [0.6, 0.5, 0.4], "range_without_RPBE": [0.6, 0.5, 0.4]}}, "backward": {"rev-vdW-DF2_zero_point_change_to_the_top_eV": -0.02, "rev-vdW-DF2_prefactor_over_the_top_at_300_°C_per_s": "7.7e+12", "log10_rate_constant_per_s": {"rev-vdW-DF2": [7.8, 8.8, 9.4], "r²SCAN+rVV10": [7.2, 8.2, 9.0], "optB88-vdW": [7.1, 8.1, 8.9], "RPBE": [8.2, 9.0, 9.6], "range": [1.1, 0.9, 0.7], "range_without_RPBE": [0.7, 0.7, 0.5]}}, "from_the_gas": {"about": "Of an ideal gas that is trapped at every collision, and then either leaves or takes this step, on 15 sites a nm².", "collisions_per_site_and_s_at_10_Pa": [12000.0, 11000.0, 10000.0], "log10_chance_per_collision": {"rev-vdW-DF2": [0.0, 0.0, 0.0], "r²SCAN+rVV10": [0.0, 0.0, 0.0], "optB88-vdW": [0.0, 0.0, 0.0], "RPBE": [-5.8, -5.6, -5.4], "range": [5.8, 5.6, 5.4], "range_without_RPBE": [0.0, 0.0, 0.0]}}}, "in_rev-vdW-DF2": {"apart": {"CH3NCH2*": "C to 2 Ti; H to 1 Ti; N to 1 Si and 1 Ti", "CH3NCH*": "C to 1 Si and 1 Ti; N to 2 Ti", "H*": "H to 1 Si and 2 Ti"}, "along_the_path": {"before": {"eV_against_the_top_on_the_structures_mesh": -0.74, "parting_C1–H2_Å": 1.13, "bonded": "C to 2 Ti; H to 1 Ti; N to 1 Si and 1 Ti"}, "top": {"eV_against_the_top_on_the_structures_mesh": 0.0, "parting_C1–H2_Å": 1.62, "bonded": "C to 2 Ti; H to 1 Ti; N to 1 Si and 1 Ti"}, "after": {"eV_against_the_top_on_the_structures_mesh": -0.47, "parting_C1–H2_Å": 2.36, "bonded": "C to 2 Ti; H to 1 Si and 2 Ti; N to 1 Si and 1 Ti"}}, "at_the_top": {"bonds_to_the_slab_Å": {"C1–Ti(s)": [2.17, 2.34], "H2–Ti(s)": [1.82], "N4–Si(s)": [1.87], "N4–Ti(s)": [2.13]}, "own_bonds_Å": {"C1–H3": 1.1, "C1–N4": 1.4, "N4–C5": 1.47, "C5–H6": 1.1, "C5–H7": 1.1, "C5–H8": 1.1}, "bader_charge_e": -1.37, "bader_charges_e": {"C1": -0.12, "H2": -0.24, "H3": 0.04, "N4": -1.44, "C5": 0.32, "H6": 0.02, "H7": 0.03, "H8": 0.02}, "work_function_eV": {"clean": 4.59, "with_it": 3.95}, "d_band_centre_of_the_bonded_atoms_when_clean_eV": 1.05, "largest_move_of_a_slab_atom_Å": 0.3, "wavenumbers_cm-1": "1049i 127 156 185 279 301 394 427 583 772 870 915 1087 1097 1205 1216 1394 1431 1437 1479 2926 2980 2995 3025", "structure_Å": "C1 0.00 0.00 1.05; H2 -1.57 -0.30 0.78; H3 0.49 -0.53 1.87; N4 -0.22 1.37 1.27; C5 -0.04 2.00 2.58; H6 0.94 1.73 3.00; H7 -0.10 3.09 2.46; H8 -0.84 1.66 3.27; Ti(s) -0.81 -0.88 -0.76; Ti(s) 1.13 1.47 -0.37; Si(s) -1.57 1.68 0.02"}}, "notes": ["No barrier was sought between the gas and its adsorbed state."], "run_times": ["a search for a fragment's poses with the learned potential PET-MAD (72 atoms): 295 s on 16 vCPUs (AMD EPYC).", "a search for a step's saddles with the learned potential PET-MAD (72 atoms): 707 s on 16 vCPUs (Intel Xeon).", "rev-vdW-DF2 search for a saddle and its ends in our DFT code, with the learned potential PET-MAD choosing the steps (72 atoms): 479 s on 16 vCPUs (AMD EPYC).", "rev-vdW-DF2 relaxation of a slab in our DFT code (64 atoms): 52 s on 16 vCPUs (Intel Xeon).", "rev-vdW-DF2 single point on a slab in our DFT code, with a search for lower electronic states, 3 runs (64 to 72 atoms): 60 to 227 s each on 16 vCPUs (AMD EPYC, Intel Xeon).", "r²SCAN+rVV10 single point on a slab in our DFT code, with a search for lower electronic states, 2 runs (64 to 72 atoms): 104 to 346 s each on 16 vCPUs (AMD EPYC, Intel Xeon).", "optB88-vdW single point on a slab in our DFT code, with a search for lower electronic states, 2 runs (64 to 72 atoms): 40 to 72 s each on 16 vCPUs (AMD EPYC, Intel Xeon).", "RPBE single point on a slab in our DFT code, with a search for lower electronic states, 2 runs (64 to 72 atoms): 32 to 70 s each on 16 vCPUs (Intel Xeon).", "searches for saddles and their ends with a learned potential, and not DFT (72 atoms): 19 s on one shared H100.", "rev-vdW-DF2 force constants of an adsorbate by finite differences in our DFT code, 2 runs (72 atoms): 232 to 298 s each on 16 vCPUs (AMD EPYC, Intel Xeon)."]}